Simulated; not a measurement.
{"formula": "Co5Al3", "space_group": "Cmmm", "property": "magnetic moments under pressure", "method": {"name": "r²SCAN, from cells of slightly less and more volume with the shape and atoms relaxed, at 0 K", "program": "dft", "known_error": "In our tests of r²SCAN on three strongly magnetic metals, the net moment's fall with pressure was within 12% of the measured one in two of them, but three times too small in YFe₂, and in 29 crystals whose d ln m/d ln V was 1 or more, another meta-GGA found no magnetic order in half, and typically differed by a factor of two in the rest."}, "notes": ["The remaining notes are on the crystal's structure and ground state.", "r²SCAN puts the magnetic metals Cr, Fe and Co too low in energy beside many of their compounds, so one that has been made can seem unstable, most of all where that element is among its competing phases.", "r²SCAN can give a metal moments that are too large, or that the real one lacks, and can choose the wrong order."], "values": {"log_moment_slope_with_log_volume": 0.56, "hydrostatic_bulk_modulus_GPa": 189}, "structure": {"cell": {"a": 5.672, "b": 8.022, "c": 4.015}, "sites": [["Co", "2a", 0, 0, 0], ["Co", "4e", 0.25, 0.25, 0], ["Co", "4h", 0.2416, 0, 0.5], ["Al", "2b", 0.5, 0, 0], ["Al", "4j", 0, 0.2516, 0.5]], "relaxed_in": "r²SCAN", "starting_structure": "a calculated one from the Alexandria database"}, "ground_state": {"method": "r²SCAN", "program": "dft", "energy_above_hull_meV_per_atom": 26, "magnetic_order": "ferromagnetic"}, "notes_on_the_results": {"notes": ["With 2% less and more volume (steps of 0.02 in ln V), and the shape and atoms relaxed, in the same magnetic order, the pressure changes by +3.94 and −3.63 GPa, which is a bulk modulus of 189 GPa. Each 1% of volume changes a by 0.34%, b by 0.33% and c by 0.33%.", "The integral of the spin density's size, which is 0.96 μB per atom, changes by −1.17% when squeezed and by +1.09% when stretched, so d ln m/d ln V is 0.56. The net moment changes by −0.027 and +0.017 μB per formula unit."]}, "run_times": {"this_property": ["r²SCAN relaxation in a fixed cell, 6 runs (8 atoms, 864 k-points, spin-polarised): from 15 s (1 step) to 24 s (3 steps) on 16 vCPUs (AMD EPYC), summing to 1.9 min."]}}